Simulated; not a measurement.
{"formula": "SrAl2O4", "space_group": "C2", "property": "Bader charges", "method": {"name": "r²SCAN, with Bader's analysis of the density", "program": "our DFT code", "known_error": "In our tests on over 100 crystals, our DFT code's and VASP's mean charges of an element differed by 0.01 e in the median, and by about 0.3 e at most, in perchlorates, where our DFT code's match a calculation with all the electrons."}, "notes": ["A Bader charge is not an oxidation state: in a salt it's usually smaller, and in an alloy it also counts how the atoms share the space.", "Our own script averages the atoms' charges, and gives any maximum of the density on a bond between two like atoms of a non-metal or metalloid to those atoms.", "The remaining notes are on the crystal's structure and ground state.", "The gap in r²SCAN is typically 20 to 30% too narrow, by our tests."], "caution": "The crystal's structure or ground state is in some doubt; see the notes after the results.", "values": {"mean_charges_e": {"Sr": 1.67, "Al": 2.56, "O": -1.7}, "mean_basin_volumes_Å3": {"Sr": 18.0, "Al": 3.5, "O": 17.9}}, "structure": {"cell": {"a": 8.974, "b": 5.069, "c": 8.502, "beta": 93.64}, "sites": [["Sr", "4c", 0.0126, 0, 0.2413], ["Al", "4c", 0.1659, 0.4799, 0.5529], ["Al", "4c", 0.1671, 0.5339, 0.9437], ["O", "2a", 0, 0.6722, 0], ["O", "2b", 0, 0.3044, 0.5], ["O", "4c", 0.1667, 0.6128, 0.7434], ["O", "4c", 0.1735, 0.1909, 0.9699], ["O", "4c", 0.1867, 0.7507, 0.4295]], "relaxed_in": "r²SCAN", "starting_structure": "a calculated one from the Materials Project"}, "ground_state": {"method": "r²SCAN", "program": "our DFT code", "energy_above_hull_meV_per_atom": 15, "magnetic_order": "none"}, "notes_on_the_results": {"notes": ["The remaining notes are on the crystal's structure and ground state.", "The crystal lies 15 meV per atom above another structure of this formula, a measured one (COD 2002284) in space group P2_1."]}, "run_times": {"this_property": ["Our DFT code, r²SCAN single point with Bader charges (14 atoms, 243 k-points): 9 s on 16 vCPUs (AMD EPYC)."]}}